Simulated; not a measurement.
{"material": "amorphous SiO₂/largely crystalline HfO₂ with an oxide layer of 75% Zr and 25% Ca", "family": "dipole layers between amorphous silica and largely crystalline hafnia", "design": {"dopant": "Zr", "codopant": "Ca", "share": 25}, "added_cations_1e14_per_cm2": {"Ca": 1.81, "Zr": 5.44}, "method": "Learned potentials made this structure. NEP89 quenched the two films, and PET-MAD relaxed them, and then, with every mass set to 25 u, melted the middle of the stack at 5000 K, held it at 3200 K for 4.5 ps, cooled it to 1400 K in 9 ps and then to 100 K, and relaxed it. r²SCAN at 500 eV (PAW, Γ point, dipole correction) then relaxed it for up to 12 steps, towards 0.12 eV/Å. Atoms tagged 0 stayed where the potentials put them, and those tagged 2 moved as one body. The undoped stacks' and crystalline oxides' values were calculated beforehand in the DFT code, with the same PAW files. A threshold shift is the vacuum step of a blank, which is the same stack with a layer of HfO₂, less this stack's.", "check_against_measurements": "This method missed its check: for six elements, differences between mean shifts were 0.32 V off, where 0.25 was allowed and predicting no change gives 0.44. That supports a large change's direction, and not its size. The other quantities are unchecked. No measured shift was compared for Ca. No measured shift was compared for Zr.", "limits": "There is no silicon channel, gate metal or fixed charge, and the layer was put at the interface by hand. The potentials have no explicit long-range electrostatics. PET-MAD's energies favour large dipoles more than r²SCAN's do, so it probably exaggerates differences between layers. The slab's free faces can set its gap. The melt's height is fixed by an assumed volume for each oxide, which the added thickness mostly repeats.", "note": "This is one small glass. Its step scatters from glass to glass by 0.6 to 1.2 V, depending on the layer, so only the mean of many is a prediction. A state's shares are as the DFT code divides it among the atoms, and another division would give other shares.", "zero_of_the_shifts": "The blank only adds HfO₂ to HfO₂, which should shift nothing, yet its vacuum step lies 0.26 ± 0.05 V from that of the stack with no layer, for an unknown cause. So the zero of these shifts is unsure by about that much, and those from the blank were mostly more negative than the measured ones.", "threshold_shift_of_all_cells_V": {"mean": -0.308, "standard_error": 0.065, "cells": 126, "mean_from_the_stack_with_no_layer": -0.053}, "r2SCAN": {"vacuum_step_hafnia_less_silica_eV": -1.691, "slab_gap_eV": 3.916, "highest_filled_state_shares": {"O": 0.93, "Si": 0.03, "Hf": 0.0, "Zr": 0.01, "Ca": 0.03}, "lowest_empty_state_shares": {"O": 0.4, "Si": 0.0, "Hf": 0.58, "Zr": 0.02, "Ca": 0.0}, "threshold_shift_V": 0.167, "largest_force_left_eV_per_angstrom": 0.103, "dopants": {"Ca": {"effective_coordination_number": 4.33, "oxygen_bond_angstrom": 2.312, "share_of_its_oxygens_on_Si": 0.33, "share_of_its_oxygens_on_Hf": 0.67}, "Zr": {"effective_coordination_number": 4.49, "oxygen_bond_angstrom": 2.024, "share_of_its_oxygens_on_Si": 0.48, "share_of_its_oxygens_on_Hf": 0.39}}, "Si_O_Si_bridges": 42, "oxygens_on_one_Si": 12, "O_O_bonds": 0}, "structure_from_the_learned_potentials": {"cell_angstrom": [10.5, 10.5, 29.0], "elements": "O Si Si O O O Si O O O O Si O Si Si O Si Si O O O Si Si O O O O O O O O O Si O O O Si Si O O O Si O O O O Si O Si O Si O O O O Si O O Si Si O O Si Si O O Si O Si O O O Hf O O Hf O O Hf O O O Hf Hf Hf O O Hf O O Hf O O Hf O O O Hf O O O O O O Hf Hf O O O O O O O O O O O Hf Hf O O O O O O Hf Hf O O Hf O O Hf Hf Hf O O O O Hf O Hf Hf Hf O O Zr Zr O O Zr O O Ca O O O O O O Zr Zr Ca Zr O O", "tags": "1101111001111010111110111011011110010100000000110000011001111100100100001221221122211221221112221111111221112112122212211121221222112222211112211111111111111111111111", "positions_angstrom": [[1.844, 2.698, 9.339], [1.841, 8.165, 9.419], [0.545, 3.571, 8.855], [10.131, 3.274, 15.228], [10.245, 4.103, 10.129], [8.411, 5.162, 11.958], [3.969, 4.984, 12.209], [4.433, 6.752, 5.268], [5.133, 9.379, 5.764], [8.314, 9.32, 10.336], [4.858, 5.53, 9.482], [9.591, 5.38, 10.839], [9.889, 1.083, 10.384], [8.955, 9.348, 6.904], [5.862, 10.025, 13.608], [5.259, 4.156, 5.324], [0.258, 7.634, 11.876], [7.833, 8.462, 11.614], [1.173, 7.931, 13.167], [3.466, 3.746, 11.212], [7.049, 9.34, 12.731], [8.358, 6.497, 8.158], [0.442, 1.113, 11.672], [5.648, 4.929, 12.316], [1.268, 8.628, 15.756], [4.256, 7.725, 7.705], [8.981, 6.392, 9.673], [0.311, 6.027, 11.653], [6.817, 6.023, 8.082], [4.49, 9.196, 13.296], [9.203, 7.956, 12.328], [6.288, 10.022, 15.208], [5.641, 0.575, 9.502], [9.848, 2.943, 7.88], [9.446, 10.3, 8.118], [3.238, 4.909, 13.604], [4.066, 5.213, 5.702], [2.991, 2.365, 10.474], [5.896, 3.523, 7.734], [5.955, 1.586, 5.808], [10.474, 4.151, 5.591], [6.244, 3.152, 6.188], [1.408, 8.662, 7.941], [2.59, 8.597, 5.7], [10.284, 9.016, 5.979], [8.441, 7.936, 7.478], [6.884, 5.433, 11.452], [0.002, 2.245, 12.795], [6.064, 0.06, 6.422], [7.864, 3.404, 6.002], [1.165, 8.214, 6.408], [2.559, 4.74, 5.254], [1.379, 4.453, 7.757], [7.271, 1.025, 9.531], [2.048, 1.37, 11.39], [1.242, 4.994, 6.206], [0.971, 6.608, 6.237], [2.465, 6.653, 9.223], [10.403, 1.914, 14.392], [8.733, 0.225, 9.584], [4.398, 1.618, 9.942], [6.972, 4.432, 10.124], [9.262, 3.897, 6.666], [3.867, 6.323, 8.495], [2.952, 9.014, 10.219], [5.434, 0.229, 7.922], [4.122, 8.143, 6.107], [0.56, 8.218, 10.393], [6.134, 4.733, 8.795], [9.126, 5.378, 7.308], [7.634, 10.082, 6.265], [3.843, 5.244, 7.301], [3.824, 2.22, 18.306], [5.656, 7.568, 21.929], [5.655, 10.292, 21.736], [0.436, 2.292, 18.492], [9.155, 7.568, 21.928], [7.407, 5.082, 23.69], [0.725, 7.636, 17.467], [7.503, 6.215, 20.105], [9.158, 10.291, 21.736], [0.405, 2.641, 23.74], [9.155, 3.789, 23.317], [9.26, 5.024, 19.63], [7.363, 2.216, 18.34], [3.904, 5.083, 23.691], [9.154, 2.318, 21.928], [3.991, 7.431, 18.297], [3.905, 7.891, 23.743], [7.405, 2.64, 23.746], [9.133, 10.125, 19.557], [0.385, 0.9, 20.057], [7.547, 5.657, 15.985], [9.157, 9.038, 23.319], [0.406, 7.89, 23.742], [0.406, 10.333, 23.693], [8.446, 9.188, 17.768], [2.113, 4.897, 19.606], [3.794, 0.932, 20.001], [9.224, 6.47, 18.069], [0.378, 6.142, 16.017], [5.693, 8.673, 18.077], [7.429, 8.899, 20.017], [0.404, 5.083, 23.691], [2.156, 3.788, 23.317], [7.42, 7.558, 18.519], [3.931, 6.178, 20.0], [5.839, 6.172, 18.213], [7.405, 10.331, 23.693], [3.912, 8.895, 19.899], [5.562, 3.632, 17.742], [9.157, 5.042, 21.733], [7.422, 3.727, 19.672], [2.156, 10.291, 21.736], [5.656, 5.042, 21.735], [5.656, 2.317, 21.93], [7.494, 0.965, 20.029], [5.656, 3.789, 23.318], [7.405, 6.453, 22.217], [5.546, 3.878, 14.873], [2.115, 6.357, 18.154], [0.422, 6.131, 20.129], [2.156, 2.317, 21.928], [4.16, 6.625, 16.307], [3.906, 2.641, 23.744], [3.905, 1.202, 22.219], [5.647, 4.763, 19.659], [7.406, 7.89, 23.745], [2.155, 5.042, 21.734], [2.156, 9.038, 23.318], [2.088, 3.475, 18.051], [2.565, 8.841, 17.836], [0.405, 6.452, 22.216], [5.656, 9.039, 23.319], [0.404, 1.202, 22.218], [2.155, 7.569, 21.926], [3.905, 10.332, 23.694], [2.052, 0.947, 18.078], [3.936, 3.669, 19.781], [2.169, 10.0, 19.559], [5.663, 1.068, 18.324], [7.405, 1.203, 22.219], [3.905, 6.453, 22.217], [5.62, 10.03, 19.654], [5.532, 9.752, 10.427], [0.376, 3.637, 19.936], [5.619, 5.237, 16.252], [4.384, 8.436, 11.42], [0.245, 10.198, 12.381], [1.114, 0.877, 14.862], [5.625, 1.998, 15.203], [9.216, 0.777, 14.636], [9.193, 1.109, 18.036], [2.732, 10.376, 16.072], [5.613, 1.107, 13.4], [9.354, 3.736, 17.892], [0.321, 8.966, 19.1], [4.008, 1.697, 16.291], [9.059, 8.787, 15.238], [3.814, 6.566, 11.695], [0.131, 9.462, 14.252], [9.39, 4.915, 16.202], [2.301, 6.52, 14.655], [8.119, 10.299, 16.057], [7.321, 1.852, 16.309], [6.786, 7.152, 11.311]]}, "structure_after_r2SCAN": {"cell_angstrom": [10.5, 10.5, 29.0], "elements": "O Si Si O O O Si O O O O Si O Si Si O Si Si O O O Si Si O O O O O O O O O Si O O O Si Si O O O Si O O O O Si O Si O Si O O O O Si O O Si Si O O Si Si O O Si O Si O O O Hf O O Hf O O Hf O O O Hf Hf Hf O O Hf O O Hf O O Hf O O O Hf O O O O O O Hf Hf O O O O O O O O O O O Hf Hf O O O O O O Hf Hf O O Hf O O Hf Hf Hf O O O O Hf O Hf Hf Hf O O Zr Zr O O Zr O O Ca O O O O O O Zr Zr Ca Zr O O", "tags": "1101111001111010111110111011011110010100000000110000011001111100100100001221221122211221221112221111111221112112122212211121221222112222211112211111111111111111111111", "positions_angstrom": [[1.847, 2.709, 9.359], [1.872, 8.15, 9.408], [0.545, 3.571, 8.855], [10.368, 3.274, 15.149], [10.224, 4.083, 10.123], [8.433, 5.146, 11.94], [4.019, 4.893, 12.259], [4.433, 6.752, 5.268], [5.133, 9.379, 5.764], [8.336, 9.27, 10.283], [4.866, 5.552, 9.494], [9.613, 5.376, 10.826], [9.909, 1.022, 10.384], [8.955, 9.348, 6.904], [5.928, 10.01, 13.513], [5.259, 4.156, 5.324], [0.306, 7.594, 11.887], [7.884, 8.416, 11.566], [1.195, 7.858, 13.213], [3.49, 3.701, 11.234], [7.128, 9.321, 12.672], [8.358, 6.497, 8.158], [0.481, 1.042, 11.643], [5.69, 4.879, 12.29], [1.381, 8.769, 15.852], [4.256, 7.725, 7.705], [8.988, 6.392, 9.671], [0.36, 5.991, 11.63], [6.817, 6.023, 8.082], [4.57, 9.149, 13.215], [9.23, 7.865, 12.257], [6.357, 10.023, 15.11], [5.66, 0.566, 9.498], [9.848, 2.943, 7.88], [9.446, 10.3, 8.118], [3.401, 4.735, 13.704], [4.066, 5.213, 5.702], [3.008, 2.336, 10.467], [5.896, 3.523, 7.734], [5.955, 1.586, 5.808], [10.474, 4.151, 5.591], [6.244, 3.152, 6.188], [1.408, 8.662, 7.941], [2.59, 8.597, 5.7], [10.284, 9.016, 5.979], [8.441, 7.936, 7.478], [6.915, 5.4, 11.429], [0.04, 2.181, 12.75], [6.064, 0.06, 6.422], [7.864, 3.404, 6.002], [1.165, 8.214, 6.408], [2.559, 4.74, 5.254], [1.379, 4.453, 7.757], [7.289, 1.008, 9.534], [2.082, 1.301, 11.35], [1.242, 4.994, 6.206], [0.971, 6.608, 6.237], [2.462, 6.626, 9.219], [10.573, 1.881, 14.352], [8.742, 0.199, 9.576], [4.418, 1.607, 9.93], [6.986, 4.408, 10.104], [9.262, 3.897, 6.666], [3.867, 6.323, 8.495], [3.043, 8.939, 10.192], [5.434, 0.229, 7.922], [4.122, 8.143, 6.107], [0.627, 8.209, 10.424], [6.134, 4.733, 8.795], [9.126, 5.378, 7.308], [7.634, 10.082, 6.265], [3.843, 5.244, 7.301], [4.294, 2.264, 18.273], [6.158, 7.595, 21.872], [6.156, 10.318, 21.679], [0.912, 2.349, 18.482], [9.657, 7.594, 21.871], [7.909, 5.108, 23.634], [1.158, 7.641, 17.516], [7.993, 6.255, 20.042], [9.66, 10.318, 21.679], [0.906, 2.668, 23.684], [9.657, 3.815, 23.26], [9.751, 5.073, 19.575], [7.834, 2.242, 18.276], [4.406, 5.109, 23.634], [9.655, 2.344, 21.871], [4.475, 7.487, 18.207], [4.406, 7.917, 23.686], [7.907, 2.667, 23.689], [9.625, 10.186, 19.494], [0.885, 0.939, 20.024], [8.008, 5.707, 15.992], [9.658, 9.064, 23.262], [0.908, 7.917, 23.685], [0.908, 10.359, 23.636], [8.949, 9.253, 17.678], [2.626, 4.938, 19.558], [4.264, 0.961, 19.96], [9.727, 6.556, 18.033], [0.889, 6.152, 16.024], [6.225, 8.761, 17.969], [7.934, 8.935, 19.95], [0.906, 5.109, 23.634], [2.658, 3.814, 23.26], [7.913, 7.604, 18.461], [4.438, 6.226, 19.943], [6.317, 6.248, 18.153], [7.907, 10.357, 23.636], [4.416, 8.929, 19.81], [6.009, 3.702, 17.701], [9.659, 5.068, 21.676], [7.913, 3.771, 19.584], [2.658, 10.317, 21.679], [6.158, 5.069, 21.678], [6.158, 2.344, 21.873], [7.957, 0.996, 19.978], [6.158, 3.815, 23.261], [7.907, 6.48, 22.16], [6.029, 3.903, 14.819], [2.639, 6.396, 18.121], [0.919, 6.186, 20.056], [2.658, 2.343, 21.871], [4.63, 6.671, 16.222], [4.407, 2.668, 23.687], [4.407, 1.228, 22.162], [6.135, 4.82, 19.591], [7.908, 7.916, 23.688], [2.656, 5.068, 21.677], [2.657, 9.064, 23.261], [2.572, 3.527, 18.028], [3.026, 8.882, 17.753], [0.906, 6.479, 22.16], [6.158, 9.065, 23.262], [0.906, 1.229, 22.161], [2.657, 7.595, 21.869], [4.407, 10.358, 23.637], [2.511, 0.992, 18.042], [4.435, 3.708, 19.752], [2.658, 10.035, 19.504], [6.116, 1.13, 18.319], [7.906, 1.229, 22.162], [4.407, 6.48, 22.16], [6.115, 10.072, 19.598], [5.571, 9.737, 10.42], [0.86, 3.69, 19.917], [6.079, 5.271, 16.192], [4.489, 8.328, 11.359], [0.316, 10.129, 12.374], [1.321, 0.892, 14.772], [5.954, 2.005, 15.084], [9.413, 0.728, 14.683], [9.672, 1.231, 18.071], [2.958, 10.488, 16.001], [5.717, 1.097, 13.291], [9.872, 3.828, 17.836], [0.804, 9.0, 19.128], [4.406, 1.735, 16.258], [9.089, 8.728, 15.018], [3.79, 6.498, 11.831], [0.269, 9.451, 14.268], [9.856, 4.967, 16.135], [2.694, 6.558, 14.554], [8.21, 10.165, 15.969], [7.608, 1.75, 16.27], [6.782, 7.127, 11.285]]}, "run_times": ["melt and quench of 2 cells with the learned potential PET-MAD, 64 runs (166 atoms): 1,982 to 6,646 s each on 4 vCPUs (AMD EPYC, Intel Xeon).", "r²SCAN relaxation, 126 runs (166 atoms): 110 to 870 s each on 16 vCPUs (AMD EPYC, Intel Xeon).", "HSE06 single point, 4 runs (166 atoms): 451 to 991 s each on 16 vCPUs (AMD EPYC, Intel Xeon)."]}